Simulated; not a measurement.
{"formula": "BaCuCrF7", "space_group": "Cc", "property": "band gap", "method": {"name": "HSE06, without phonons or spin–orbit coupling", "program": "dft", "known_error": "In our tests on 44 magnetic insulators of 3d metals, HSE06 missed the measured gap, mostly an edge of absorption, by 0.7 eV on average, and was usually too wide."}, "notes": ["The least direct gap is taken within one spin.", "Excitations within a partly filled d shell can absorb light far below this gap.", "Coordinates of k are in the reciprocal axes of the conventional cell.", "The remaining notes are on the crystal's structure and ground state.", "r²SCAN+U can choose the wrong magnetic order, or give one to a crystal that really has none."], "caution": "The crystal's structure or ground state is in some doubt; see the notes after the results.", "values": {"band_gap_eV": 4.31, "gap_type": "indirect, but nearly direct", "valence_top_at": "zone-boundary point k = (0.5, 0.5, 0)", "conduction_bottom_at": "Γ", "least_direct_gap_eV": 4.33, "least_direct_gap_at": "Γ", "sizes_of_the_largest_moments_within_atomic_spheres_μB": {"Cr": 2.39, "Cu": 0.81}}, "structure": {"cell": {"a": 10.661, "b": 10.007, "c": 5.553, "beta": 118.68}, "sites": [["Ba", "4a", 0, 0.1822, 0], ["Cu", "4a", 0.1854, 0.404, 0.6214], ["Cr", "4a", 0.3132, 0.1119, 0.8563], ["F", "4a", 0.0056, 0.316, 0.5121], ["F", "4a", 0.1239, 0.4246, 0.2226], ["F", "4a", 0.1285, 0.0483, 0.7382], ["F", "4a", 0.2612, 0.2714, 0.9744], ["F", "4a", 0.2628, 0.1994, 0.5212], ["F", "4a", 0.3685, 0.4594, 0.722], ["F", "4a", 0.3693, 0.0439, 0.224]], "relaxed_in": "r²SCAN+U (U = 1 eV on Cr)", "starting_structure": "a calculated one from the Open Quantum Materials Database"}, "ground_state": {"method": "r²SCAN+U", "program": "dft", "energy_above_hull_meV_per_atom": 13, "band_gap_eV": 1.14, "magnetic_order": "ferrimagnetic"}, "notes_on_the_results": {"notes": ["Both edges belong to the majority spin.", "The remaining notes are on the crystal's structure and ground state.", "Another structure of this formula, one built by analogy with a form of BaCuFeF₇, in space group C2, lies 11 meV per atom below the crystal."]}, "run_times": {"this_property": ["HSE06 single point with band energies (20 atoms, 36 k-points, bands at 5 k-points, spin-polarised): 1.7 min on 16 vCPUs (AMD EPYC)."]}}